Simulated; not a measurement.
{"subject": "Segregation of C as an interstitial to the coincidence interface of B20 CoSi(001) with O-terminated α-quartz SiO2(0001)", "series": ["Guests as interstitials at the coincidence interface of B20 CoSi(001) with O-terminated α-quartz SiO2(0001), in which the guest changes", "C as an interstitial at the interfaces of CoSi (B20), in which the other material or the faces that meet changes"], "method": "Plane-wave PAW r²SCAN, at a cutoff of 540 eV, with no spin–orbit coupling, zero-point energy or entropy. The periodic cell has 281 sites and one guest for every 1.54 nm² of the interface, 8.8 Å from its images. Its size is fixed, and its second interface, whose atoms are held, is 11.4 Å away across the CoSi. The learned potential PET-MAD proposed forms at the interface from 66 starts. r²SCAN relaxed 6 of those forms, mostly the likeliest to be lowest. The perfect crystal, in a cell of 128 sites, was searched likewise. The potential also started the guest on the host's sites, with that atom pushed into a hole or onto the face, and in further holes. Forms that DFT found lower from those are included. Throughout, the perfect crystal included, the guest is an added atom. It may prefer another sort of site, which isn't compared here. A guest beside a vacancy wasn't tried, and a large one may lie lower there. Nor was it tried on the sites of the SiO2 or inside that, where it may lie lower. Relaxations ran to 0.015 eV/Å, looser than the program's default, on 3 k-points with a Gaussian smearing of 0.25 eV. Each energy is a single point on 18 k-points, at a smearing of 0.15 eV, with a search for lower electronic states, extrapolated to no smearing. In those the program solves a few k-points and interpolates to the rest, which isn't its default, and the search's trials take a coarser mesh. The other cells' meshes are about as dense. The other methods are such single points on r²SCAN's lowest structures, scaled to their own volume of CoSi: PBEsol (510 eV, lengths × 1.0007) and RPBE (510 eV, lengths × 1.0174). Neighbours are an element's atoms up to 1.25 times as far as its nearest. A segregation energy is a form's energy less that of the guest's lowest form in the perfect crystal, so a negative one means that the interface binds it. Whether the guest would dissolve or precipitate isn't tested.", "known_errors": "In our tests on 6 cases at interfaces, twice the area moved the lowest segregation energy by 0.04 eV on average (8% of the mean size, and at most 0.11 eV), and the change in the work of separation by 0.07 eV on average (8% of the mean size, and at most 0.18 eV). Harder searches on other potentials found a form over 0.05 eV lower, in the bulk or at the interface, in none of 20 random cases, and on the faces in 4 of 20. None of those tests had a compound wire or SiO2. An added guest in a conducting compound has many forms. ", "lab_check": "Too few measurements could be compared to pass or fail our segregation energies at interfaces. Against the only one, a loosely measured enthalpy at Al's interface with Al₂O₃, r²SCAN bound the guest too weakly, by 57% of the measured size.", "clean_interface": {"method": "r²SCAN", "surface_cells_of_wire_and_partner": [8, 7], "angle_between_their_shortest_lattice_vectors_deg": 0.0, "wire_strain_percent": 0, "partner_principal_strains_percent": [2.9, 1.8], "wire_thickness_A": 11.4, "partner_thickness_A": 11.0, "wire_atoms_in_a_full_layer": 32, "wire_atoms_added_at_the_interface": 2, "wires_outer_layers": [{"atoms": 34, "spacing_from_the_partners_first_layer_A": 1.99}], "pairs_across_the_interface": {"Co-O": {"shortest_A": 1.89, "within_2.3_A": {"pairs_per_nm2": 2.6, "mean_A": 2.13}}, "Co-Si": {"shortest_A": 3.05}, "Si-O": {"shortest_A": 1.63, "within_2.12_A": {"pairs_per_nm2": 9.1, "mean_A": 1.69}}, "Si-Si": {"shortest_A": 2.9}}, "work_of_separation_J_m2": 4.88, "parted_face": "The faces keep the interface's own arrangement or number of atoms, so they aren't both perfect.", "work_of_adhesion_against_a_perfect_face_J_m2": 4.32, "work_of_parting_one_layer_within_the_wire_J_m2": 3.19, "bonds_that_the_partners_bare_face_formed_A": {"O-O": [1.45, 1.45, 1.46, 1.61]}, "partner": "Every layer of it has distorted, by 0.24 to 0.76 Å.", "doubts": ["Some of these results are doubtful; see the notes after them."], "found_by": "learned potentials' searches over translations and the number of the wire's formula units, with the lowest forms relaxed in r²SCAN. The orientation and termination were chosen, and the interface was kept sharp.", "antisites": "The clean interface already has Si on a site of the crystal's Co (0.2 Å from the plane) and Co on a site of the crystal's Si (1.7 Å from the plane). Sites here are named by their atoms in the clean cell. So a guest or vacancy in such an atom's place is really on the other sublattice, and its binding includes that antisite's removal, while the other element in its place restores the crystal's order.", "notes_on_the_results": {"doubts": ["It has an electronic state 2.21 eV a cell below the one in which it was relaxed."]}}, "doubts": ["Some of these results are doubtful; see the notes after them."], "in_the_perfect_crystal": [{"form": "interstitial", "r²SCAN": {"nearest_site_of_the_clean_cell_A": 1.27, "guest_to_neighbours_A": {"Si": [1.73, 1.77], "Co": [1.81, 1.95, 2.01]}, "guest_Voronoi_volume_A3": 7.6, "largest_move_of_the_host_A": 0.48, "guest_Bader_charge_e": -2.06}}, {"form": "interstitial", "r²SCAN": {"nearest_site_of_the_clean_cell_A": 1.78, "guest_to_neighbours_A": {"Co": [1.85, 1.85, 1.85], "Si": [1.92, 1.92, 1.92]}, "guest_Voronoi_volume_A3": 6.7, "largest_move_of_the_host_A": 0.17, "guest_Bader_charge_e": -2.16, "above_the_lowest_eV": 0.07}}], "at_the_interface": [{"form": "interstitial, 1.2 Å from the plane", "such_places_per_nm2": 0.65, "r²SCAN": {"nearest_site_of_the_clean_cell_A": 1.47, "guest_to_neighbours_A": {"Co": [1.83, 1.88, 1.93, 1.96], "Si": [1.84]}, "guest_Voronoi_volume_A3": 9.0, "largest_move_of_the_host_A": 0.54, "guest_Bader_charge_e": -1.51, "segregation_energy_eV": -4.07}}, {"form": "interstitial, 1.3 Å from the plane", "such_places_per_nm2": 0.65, "r²SCAN": {"nearest_site_of_the_clean_cell_A": 1.3, "guest_to_neighbours_A": {"Co": [1.79, 1.82, 1.89, 2.07], "Si": [1.87]}, "guest_Voronoi_volume_A3": 9.7, "largest_move_of_the_host_A": 0.58, "guest_Bader_charge_e": -1.46, "segregation_energy_eV": -3.6}}, {"form": "interstitial, 0.3 Å from the plane", "such_places_per_nm2": 0.65, "r²SCAN": {"nearest_site_of_the_clean_cell_A": 1.78, "guest_to_neighbours_A": {"Co": [1.84, 1.85, 1.9], "Si": [1.85]}, "guest_Voronoi_volume_A3": 11.3, "largest_move_of_the_host_A": 0.3, "guest_Bader_charge_e": -1.38, "segregation_energy_eV": -3.58}}, {"form": "interstitial, 1.6 Å from the plane", "such_places_per_nm2": 0.65, "r²SCAN": {"nearest_site_of_the_clean_cell_A": 1.51, "guest_to_neighbours_A": {"Si": [1.83, 1.97, 2.11], "Co": [2.0, 2.01, 2.02]}, "guest_Voronoi_volume_A3": 9.3, "largest_move_of_the_host_A": 0.47, "guest_Bader_charge_e": -1.97, "segregation_energy_eV": -3.08}}, {"form": "interstitial, 1.7 Å from the plane", "such_places_per_nm2": 0.65, "r²SCAN": {"nearest_site_of_the_clean_cell_A": 2.02, "guest_to_neighbours_A": {"Co": [1.94, 1.96, 1.99, 2.02, 2.12], "Si": [2.16, 2.32, 2.69]}, "guest_Voronoi_volume_A3": 8.5, "largest_move_of_the_host_A": 0.29, "guest_Bader_charge_e": -1.03, "segregation_energy_eV": -3.0}}, {"form": "interstitial, 1.4 Å from the plane", "such_places_per_nm2": 0.65, "r²SCAN": {"nearest_site_of_the_clean_cell_A": 1.66, "guest_to_neighbours_A": {"Si": [1.81, 1.93], "Co": [1.95, 1.95, 1.97]}, "guest_Voronoi_volume_A3": 10.1, "largest_move_of_the_host_A": 0.49, "guest_Bader_charge_e": -1.85, "segregation_energy_eV": -2.99}}], "lowest_form": {"segregation_energy_eV": {"r²SCAN": -4.07}, "agreement": "In r²SCAN the interface binds the guest."}, "cohesion": {"method": "The cell is parted between its two materials by 13 Å of vacuum, with a dipole correction, and relaxed. The change in the work of separation is the guest's energy on the faces less that in its lowest form at the interface (Rice and Wang's measure), so a positive one strengthens it and a negative one embrittles it. This is ideal brittle parting, with no plasticity, and it matters only as far as the guest gathers there. r²SCAN relaxed 4 of the potential's forms on the faces. The two materials stay joined at the cell's second interface.", "lab_check": "This sort missed its lab check, of the sign of a guest's effect on adhesion. With the guest in the lowest form that counted on either face, r²SCAN (in some cases r²SCAN+rVV10) had the right sign in 12 of 13 cases where it lowers a measured adhesion, and in 6 of 11 where it raises one (3 of 11 before we found values on oxides' faces unsound, and stopped counting them). With the guest kept on the wire's face those were 9 of 13 and 9 of 11. Most of the measurements are loose, and a bare face can be far more reactive than a real one.", "doubts": ["The bare oxygen-rich face is far more reactive than a real one, and the lowest way of pairing its oxygens wasn't searched for.", "Some of these results are doubtful; see the notes after them."], "with_the_guest_on_the_face_of_the_wire": {"form": "added, 0.9 Å beneath the outermost plane of the face of CoSi, though open to the vacuum", "r²SCAN": {"guest_to_neighbours_A": {"Co": [1.77, 1.77, 1.8], "Si": [1.95]}, "largest_move_of_the_host_A": 0.36, "guest_Bader_charge_e": -1.21, "change_in_work_function_eV": -0.03, "segregation_energy_eV": -4.16}, "change_in_work_of_separation_eV_per_guest": {"r²SCAN": -0.08}, "at_this_coverage": {"r²SCAN": {"J_m2": -0.01, "percent_of_the_clean_work": -0.2}}, "agreement": "In r²SCAN it lowers the work of this parting, which may not be the easiest."}, "with_the_guest_on_the_face_of_the_other_material": "No value is given. That parting may be the easier one.", "notes_on_the_results": {"doubts": ["Relaxed again without the guest, the host of the form on the CoSi ends in another form, 0.25 eV below the clean parted cell in r²SCAN. The guest's energies there count from that host. If it takes that form only once the guest has gone, they're too high by as much.", "In r²SCAN, PBEsol and RPBE, on the faces, the cell without the guest is magnetic, and the guest can change its moments.", "The clean CoSi parts more easily within itself, so this isn't where the joint would break, and its own atoms may also gain by staying on the other face.", "So its faces are metastable, and the value of a guest that disturbs them is unsure by up to about 1.7 eV."]}}, "structure": {"about": "The lowest form at the interface, relaxed in r²SCAN, in Å, from the guest outwards. The interface is normal to z.", "cell": [[8.764, 0.0, 0.0], [-4.382, 17.529, 0.0], [0.449, 0.479, 22.386]], "atoms": "C 0.00 0.00 0.00; Co 1.63 -0.70 -0.46; Si -1.43 0.79 0.85; Co 0.77 1.69 -0.29; Co -0.75 -1.78 -0.04; Co -0.61 0.07 -1.86; O -0.02 -1.74 2.18; Si 1.45 -1.96 1.39; O -1.58 0.38 2.44; Si 1.54 0.15 -2.70; Si -3.01 -1.02 -0.35; Co -2.91 1.21 -0.72; Si 3.10 1.02 0.21; Si -1.41 2.32 -1.93; Si -1.57 -2.11 -2.10; Si -0.68 -0.70 3.27; Co -1.55 3.21 0.26; Co 0.60 -2.10 -2.86; Si 1.22 3.07 1.50; Co 0.67 2.25 -2.90; Co 1.59 -3.45 -0.27; Si -2.91 0.15 -2.74; Si 2.72 -2.10 -2.05; O 0.45 0.13 4.03; Co 3.73 0.11 -1.81; O 2.43 -2.00 2.71; O 3.62 0.96 1.80; Si 2.83 2.27 -2.02; O -0.26 3.65 2.04; Co 3.75 -1.91 -0.14; Co 2.58 3.41 -0.15; Si -0.72 0.98 -4.15; Si -1.04 -4.19 0.43; O 1.97 2.70 2.91; Co -2.90 -3.37 -0.59; Co -1.60 -1.13 -4.12; Co -0.74 -4.21 -1.93; O -1.54 -1.57 4.31; Si 3.32 1.79 3.16; Co -0.63 4.46 -1.99; Si -3.90 3.20 -0.46; Co 2.81 -1.15 -4.13; Si 0.67 -1.22 -4.94; O -1.37 -4.55 2.01; Co -3.80 -2.07 -2.81; Si 1.45 -4.27 -2.58; Co -3.80 2.28 -2.87; O 2.97 0.79 4.38; Co 1.56 1.05 -5.04; Si 1.61 0.34 5.13; Si -0.72 -3.42 -4.16; Co -1.55 3.18 -4.12; Si 1.51 4.49 -2.77; Si -0.56 5.48 -0.04; O -1.63 3.15 4.24; Si -0.92 4.32 3.40; Si 3.90 -3.93 0.71; Si 3.69 0.95 -4.15; Co 0.50 -5.66 -0.49; Si 3.50 -2.98 3.42; Co 1.57 5.47 -0.72; Si -2.93 -4.24 -2.75; Co -2.84 1.04 -5.06; Co 3.69 -4.25 -1.94; Co 2.80 3.22 -4.17; Si 0.67 3.17 -5.02; Si -2.88 4.50 -2.83; Co -2.87 5.37 -0.67; O 0.34 -4.68 3.96; O -4.19 2.71 3.62; Si -2.86 -2.13 5.03; O 4.12 -4.02 2.34; Co 1.54 -3.38 -5.04; O 1.91 -1.05 5.87; Co -0.62 0.10 -6.27; Si -3.73 -1.22 -4.96; Co 2.77 -5.71 0.05; Si -3.10 2.79 4.83; O -2.05 5.33 2.86; Si -0.73 -5.54 3.12; O 1.13 1.50 6.15; O -3.03 1.35 5.52; O 4.68 -2.07 4.00; Si 3.67 -3.41 -4.14; O 0.22 5.11 4.19; O 2.80 -3.86 4.58; Si -2.69 5.89 1.47; Co -2.86 -3.36 -5.03; Si -1.45 -6.37 -1.93; Si -0.70 5.34 -4.21; Si -1.55 -2.05 -6.33; Si 1.43 -4.49 5.14; Si -3.69 3.17 -5.01; Si -1.53 2.36 -6.42; Si 1.44 -6.72 1.49; Co -5.01 4.53 -2.03; Co -1.59 -5.56 -4.12; O -0.02 -6.75 2.29; O -2.63 -3.65 5.55; Si -1.55 6.70 -2.02; O -3.24 -1.21 6.29; Co 0.62 -6.54 -2.89; O 0.84 -3.47 6.24; Si 2.85 -2.04 -6.35; Co 0.61 6.64 -2.90; O 1.97 3.99 5.78; Si 2.80 -6.46 -2.01; Si 1.50 0.16 -7.17; Co 3.76 0.11 -6.30; Si 1.28 -2.08 6.95; Si 2.87 2.34 -6.41; Co 2.75 -5.53 -4.11; Co 0.60 -2.06 -7.13; O -4.38 5.71 1.94; Si -5.08 5.47 0.22; Si -3.23 0.33 6.76; Si 1.58 5.35 5.02; Si 0.64 -5.61 -4.99; Si 5.04 -5.64 -0.52; Co 1.56 5.38 -5.12; O 2.80 5.78 4.06; Si 1.43 2.92 6.87; Co 0.61 2.33 -7.23; Co -1.62 7.45 0.26; Si 0.72 7.57 -0.63; Co -0.64 -4.31 -6.31; O -1.77 -6.28 4.09; O -0.03 -1.40 7.58; Si -0.72 -7.70 0.05; Si -2.91 0.17 -7.20; Co -0.64 4.47 -6.36; O -3.48 3.94 5.90; Co -2.83 5.39 -5.09; O -1.94 0.51 7.70; O 2.31 -7.08 2.85; Co 1.54 -7.84 -0.60; Co -3.75 6.65 -2.88; O 2.53 7.54 2.04; O 0.09 3.50 7.53; Co -3.80 -2.07 -7.18; Si 1.46 -4.22 -7.18; Si -3.76 7.56 -0.52; Co 3.72 -4.29 -6.27; O 1.79 -5.92 5.78; Co -3.75 2.32 -7.28; Si -5.08 5.37 -4.23; O 4.11 0.58 7.48; Si -0.88 -0.38 8.52; Si -0.70 0.90 -8.54; Co -1.57 -1.16 -8.39; Si 3.82 -7.73 0.19; Co 4.95 -6.49 -2.85; Si 1.46 4.53 -7.30; O 2.42 -2.40 8.06; Co -1.58 7.58 -4.16; O 2.59 2.72 7.97; Si -2.93 -4.26 -7.20; Si -0.74 -7.79 -4.21; Co -0.65 -8.69 -2.03; Co 2.84 -1.15 -8.41; O 1.28 6.55 6.06; O -2.74 6.48 5.65; Si 5.04 -5.61 -4.97; Si -2.87 4.56 -7.28; Si -5.26 6.75 2.98; Si 0.66 7.52 -5.03; Si -3.16 5.32 6.70; Si -5.89 6.74 -2.03; Si -0.69 -3.31 -8.54; O 0.14 0.69 9.17; O -1.53 8.15 4.03; Si 1.50 -8.65 -2.81; Co -4.99 4.47 -6.34; Si -1.56 -6.42 -6.44; Co -1.51 3.20 -8.59; O -1.91 -4.86 7.76; Co 1.52 -7.73 -5.09; Co 1.52 1.08 -9.20; O -4.10 7.62 3.70; Si 3.44 -8.19 3.12; Si -1.53 6.73 -6.42; Si 3.57 1.61 8.62; O -1.91 5.18 7.71; Si 2.84 -6.43 -6.38; Co 2.85 3.22 -8.46; Si 3.70 0.97 -8.70; O 4.29 -4.18 7.37; Si 0.72 -1.11 -9.46; Si 3.66 -7.80 -4.19; Si -2.93 7.83 4.79; Si -0.81 4.36 8.56; Co 3.70 -8.70 -1.91; O 3.83 -8.72 1.60; O 4.71 -7.52 3.82; Co -5.91 7.72 0.16; Co 5.94 -7.72 -0.79; O -1.68 -1.33 9.54; Si -3.71 7.53 -5.03; Co 0.58 -6.50 -7.31; Co -2.85 1.07 -9.36; Si 1.29 -7.17 6.67; Co 0.60 6.67 -7.26; Si 3.58 -3.39 8.59; Co 1.51 -3.24 -9.25; Si 5.65 -4.69 6.68; O -0.10 -6.77 7.38; Si 3.69 -3.46 -8.65; O 5.30 -6.13 6.02; Co -2.85 -3.22 -9.18; O 2.72 0.80 9.74; Si -0.73 5.36 -8.62; O -3.87 2.32 9.16; Si -3.73 -1.10 -9.47; O 1.05 -8.47 5.75; O -1.53 3.40 9.61; Si -0.82 -5.82 8.47; Co -1.48 -5.49 -8.61; Si 0.39 2.87 -9.92; Si 5.86 -7.11 4.87; O -4.51 5.73 7.48; Si 1.22 0.79 10.36; Co 2.71 -5.56 -8.44; O 0.28 -4.93 9.25; Co -5.97 7.58 -4.19; Si 1.55 8.00 6.70; Co -3.76 6.69 -7.25; Si -3.70 3.34 -9.52; Co -0.63 -8.66 -6.34; O 4.72 -2.58 9.36; O 0.17 5.40 9.35; Si 5.85 -8.64 -2.86; Co 4.98 -6.44 -7.18; Si -2.90 -2.00 10.33; O 2.87 -4.49 9.55; Si 0.61 -5.32 -9.57; Co 5.90 -7.76 -5.08; Si -2.79 2.67 10.31; Co 1.51 5.50 -9.42; Si -5.91 6.72 -6.44; O 2.43 -7.47 7.77; O 0.52 -1.00 -11.11; O 0.16 8.50 7.35; O 0.59 1.68 -11.15; Co -2.86 5.57 -9.42; Si 1.50 -8.60 -7.27; Co 3.74 -8.67 -6.33; Si -5.07 5.36 -8.73; Si 1.48 -4.72 10.31; O -2.25 1.44 11.18; Co -1.50 7.67 -8.53; O 1.07 4.14 -10.82; O 2.73 5.95 9.62; Si -0.70 -7.79 -8.66; O 0.71 -4.06 -10.95; O -1.61 -6.78 9.51; Si -2.92 -5.13 -10.29; O -4.06 -1.43 -11.07; Si 1.33 5.77 10.39; O 6.41 -8.46 5.57; Si -5.11 6.77 8.57; O -2.66 -3.70 -11.18; Si 3.69 -7.71 -8.62; O -4.06 3.23 -11.12; Si 3.63 -8.29 8.45; Co 1.55 -7.77 -9.60; Si 0.67 7.78 -9.78; O -3.90 7.54 9.29; O -1.36 8.16 9.48; O 4.54 -7.23 9.26; O -6.05 7.86 7.82; Si 5.84 -8.62 -7.23; Si -3.80 7.62 -9.39; O 1.00 -6.41 -10.92; O 0.61 6.58 -11.03; Co -5.98 7.60 -8.53; O -2.31 6.25 11.08; Si -2.64 7.60 10.32; Co 5.93 -7.56 -9.25; O 5.41 -5.48 10.98; Si 5.74 -6.90 10.26; O -3.52 8.28 -10.94; O 5.45 -8.51 -10.96"}, "notes_on_the_results": {"doubts": ["r²SCAN gives CoSi moments here that are probably that functional's error, and which have moved its values at such interfaces by up to about 30%. So the other methods are the better guide.", "In r²SCAN, at the interface, the final single point has forces of up to 0.29 eV/Å, so the form may lie somewhat lower.", "In r²SCAN, at the interface, the cell without the guest is magnetic, which may be an artefact.", "In PBEsol and RPBE, at the interface, there's no value. Another form or spin state lies over 0.05 eV below r²SCAN's lowest there, in those methods."]}, "run_times": ["relaxations with the learned potential PET-MAD, which propose the guest's sites, 4 runs (128 to 281 atoms): 188 to 1,435 s each on 16 vCPUs (AMD EPYC, Intel Xeon).", "r²SCAN relaxation, 4 runs (128 to 129 atoms): 108 to 327 s each on 8 vCPUs (AMD EPYC, Intel Xeon).", "r²SCAN single point, with a search for lower electronic states, in the DFT code, 17 runs (128 to 282 atoms): 33 to 976 s each on one H200.", "r²SCAN single point, with a search for lower electronic states, in the DFT code, 5 runs (129 to 282 atoms): 42 to 1,161 s each on one H100.", "r²SCAN single point, with a search for lower electronic states, in the DFT code (129 atoms): 415 s on 16 vCPUs (AMD EPYC).", "PBEsol stresses of the perfect crystal, for its lattice, in the DFT code (8 atoms): 11 s on 16 vCPUs (AMD EPYC).", "PBEsol single point, with a search for lower electronic states, in the DFT code, 4 runs (129 to 282 atoms): 26 to 195 s each on one H100.", "PBEsol single point, with a search for lower electronic states, in the DFT code, 4 runs (128 to 282 atoms): 22 to 107 s each on one H200.", "RPBE stresses of the perfect crystal, for its lattice, in the DFT code (8 atoms): 11 s on 16 vCPUs (AMD EPYC).", "RPBE single point, with a search for lower electronic states, in the DFT code, 4 runs (128 to 282 atoms): 27 to 165 s each on one H100.", "r²SCAN relaxation, 18 runs (281 to 282 atoms): 22 to 176 s each on one H200.", "r²SCAN relaxation, 6 runs (282 atoms): 500 to 1,476 s each on 16 vCPUs (AMD EPYC, Intel Xeon).", "r²SCAN relaxation, in which at least one calculation stopped for want of memory: 3,009 s on 16 vCPUs (AMD EPYC).", "RPBE single point, with a search for lower electronic states, in the DFT code, 4 runs (281 to 282 atoms): 34 to 115 s each on one H200.", "r²SCAN relaxation, 3 runs (281 to 282 atoms): 66 to 280 s each on one H100."]}